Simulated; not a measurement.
{"formula": "Zn2SnSiAs4", "space_group": "I-4", "property": "point defect", "of": {"defect": "Ni on Sn's site"}, "method": {"name": "r²SCAN supercell at one k-point, searched from several starting structures in PBEsol, corrected for its size, and set against HSE06's band edges", "program": "VASP 6.6.1, with our DFT code for the band edges and the permittivity, and pydefect 0.10.1 for the correction", "known_error": "Twenty-nine levels of Ti to Cu, nearly all in tetrahedral semiconductors, were 0.2 eV from measured ones on average, but both in gaps of over 3.5 eV were 0.8 too high; formation energies were 0.5 eV off for Schottky and Frenkel pairs, nearly all in halides, and a like calculation of neutral oxygen vacancies was 0.8 eV off."}, "notes": ["Charges from +2 to −4 were calculated, in a supercell of 48 atoms whose images lie 10.7 Å apart. There, at one mean-value k-point, away from Γ, VASP relaxed 33 defect structures with PBEsol, and then, with r²SCAN, the best at each charge that the defect held. A relaxation stops, often at its first step in the second functional, once it is predicted to gain under 4 meV more in the first or 8 meV in the second, and that gain is counted. One that runs out of steps may have up to 50 meV left. The size correction (after Kumagai and Oba) uses a static permittivity of 14.0 to 14.2 by axis."], "caution": "Some of these results are doubtful; see the notes after them.", "values": {"host_band_gap_eV": 1.36, "stable_charges": [2, 1, 0, -1, -2], "further_charges_may_be_stable": true, "transition_levels": [{"charges": "+2/+1", "above_valence_band_eV": null, "below_conduction_band_eV": null}, {"charges": "+1/0", "above_valence_band_eV": null, "below_conduction_band_eV": null}, {"charges": "0/-1", "above_valence_band_eV": 0.28, "below_conduction_band_eV": 1.08}, {"charges": "-1/-2", "above_valence_band_eV": 0.94, "below_conduction_band_eV": 0.43}], "formation_energy_with_fermi_level_at_valence_band_top_eV": {"+2": null, "+1": null, "0": 1.8, "-1": 2.08, "-2": 3.02, "-3": 4.72}, "formation_energy_with_fermi_level_in_mid_gap_eV": 1.4, "growth_for_these_energies": {"favours_the_defect": "most", "chemical_potentials_from_elements_at_0_K_eV": {"Ni": -0.57, "Sn": -0.37}, "in_equilibrium_with": ["the phases into which the crystal would decompose, in its place", "solid ZnSiAs₂ from the Materials Project", "solid ZnSnAs₂ from the Materials Project", "solid ZnAs₂ from the Materials Project", "solid Ni₂Si from the Materials Project"]}, "unpaired_electrons": {"+2": 0, "+1": 1, "0": null, "-1": null, "-2": 2}, "capture_of_a_carrier": {"charge_before": -2, "captures": "hole", "zero_phonon_line_eV": 0.94, "relaxation_energy_eV": 0.1, "mean_phonon_energy_meV": 23, "huang_rhys_factor": 4.4, "classical_barrier_to_nonradiative_capture_eV": 1.7, "emission_peak_if_radiative_eV": 0.83, "emission_width_at_300_K_eV": 0.18}}, "structure": {"cell": {"a": 5.733, "c": 11.356}, "sites": [["Zn", "2a", 0, 0, 0], ["Zn", "2c", 0, 0.5, 0.25], ["Sn", "2b", 0, 0, 0.5], ["Si", "2d", 0, 0.5, 0.75], ["As", "8g", 0.2297, 0.2454, 0.8672]], "relaxed_in": "r²SCAN", "starting_structure": "a calculated one from the Open Quantum Materials Database"}, "ground_state": {"method": "r²SCAN", "program": "our DFT code", "energy_above_hull_meV_per_atom": 7, "magnetic_order": "none"}, "notes_on_the_results": {"notes": ["Aligned by the mean electrostatic potential, HSE06's valence-band top lies 0.20 eV below r²SCAN's, and its conduction-band bottom 0.19 eV above r²SCAN's, whose gap is 0.97 eV with the supercell's settings. These values leave out spin–orbit coupling, which narrows the ground state's gap by 0.10 eV. Unless it is said below, a deep level stays put while those edges move, so its depth changes by that edge's shift.", "At a charge of +1 and 0 the hole has a wide orbital made of the band's own states, so that hole's energy is counted from the valence-band top, and moves with it from r²SCAN to HSE06. It isn't clear whether one of its orbitals shifts with a band edge from r²SCAN to HSE06, which leaves its level (+2/+1) unsettled.", "At a charge of −2, with two unpaired electrons and 71% of the atoms' spin on one Ni, it has 4 As at 2.34 to 2.38 Å, where Sn had 4 As at 2.61 Å. At a charge of −1, with three unpaired electrons and 56% of the atoms' spin on one Ni, it has 4 As at 2.36 Å, where Sn had 4 As at 2.61 Å. At a charge of 0, with two unpaired electrons and 64% of the atoms' spin on one Ni, it has 4 As at 2.34 Å, where Sn had 4 As at 2.61 Å. At a charge of +1, with one unpaired electron and 66% of the atoms' spin on one Ni, it has 4 As at 2.31 to 2.34 Å, where Sn had 4 As at 2.61 Å. At a charge of +2, it has 4 As at 2.29 to 2.33 Å, where Sn had 4 As at 2.61 Å.", "These energies put the crystal 7 meV per atom above its competing phases of other formulas, which is within the functional's error, so it is taken as level with them, which narrows the chemical potentials' range or fixes them.", "At a charge of −2 the defect can capture a hole from the valence-band top, which frees 0.94 eV. The atoms then move, by 2.1 amu^½ Å in mass-weighted distance, and give 0.10 eV to phonons, so the emission peaks at 0.83 eV. By the forces that set off that motion, the phonons' mean energy is 23 meV, and so the Huang–Rhys factor is 4.4. That makes the band 0.11 eV wide at half its height in the cold, and 0.18 eV at 300 K. The two states' parabolas cross 1.7 eV up, which is the classical barrier to capture without light. Any error in HSE06's gap passes into these energies. Stiff modes rule the phonons' mean energy, so the Huang–Rhys factor is a lower bound. This isn't the light of a transition within Ni's own d or f shells, which wasn't calculated. In our tests in GaN, this method's emission peaks were 0.15 to 0.9 eV too low.", "Where Ni has a partly filled d or f shell, its levels are less sure, since r²SCAN misplaces such a shell. The spin isn't settled, since with no unpaired electrons the charge of 0 lies only about 0.02 eV higher than with two; and with one unpaired electron the charge of −1 lies only about 0.12 eV higher than with three.", "These numbers aren't settled, and are only for information. With the Fermi level at the valence-band top, the formation energy came out at 1.74 eV at a charge of +2 and 1.75 eV at +1. Counted from the valence-band top, the runs put the level (+2/+1) at 0.01 eV and the level (+1/0) at 0.05 eV.", "With the Fermi level at the valence-band top, the formation energy is 7.01 eV at a charge of −4. By these runs that charge is never stable, and in a larger cell the defect may not keep it.", "The size correction reaches 1.7 eV, so the energy at a charge of −3 is less sure. Only the nearest neighbours are listed, so longer bonds may be left out.", "The remaining notes are on the crystal's structure and ground state.", "At its size, the gap in r²SCAN is typically 20 to 40% too narrow, by our tests, and can be under half the real one."]}, "run_times": {"this_property": ["Our DFT code, r²SCAN single point (8 atoms, 4×4×4 k-mesh): 9 s on 4 vCPUs (AMD EPYC).", "Our DFT code, HSE06 single point with band energies (8 atoms, 75 k-points, bands at 3 k-points): 60 s on 16 vCPUs (AMD EPYC).", "Our DFT code, r²SCAN single point with band energies (8 atoms, 5×5×5 k-mesh, bands at 4 k-points): 12 s on 4 vCPUs (AMD EPYC).", "Our DFT code, r²SCAN DFPT Γ-point phonons, permittivity and Born charges with their ground state (8 atoms, 128 k-points, further k-points of its own for the field's response): 63 s on 16 vCPUs (AMD EPYC).", "pydefect, finite-size charge corrections, 38 runs: 2 to 3 s each on 4 vCPUs, summing to 80 s.", "Its runs, timed or not, include those on the perfect crystal, and any on an element, but not those behind its hull of competing phases."]}}